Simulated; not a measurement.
{"series": "on Si(111), with one H on each top Si atom: MCl₃ binds at Si–H and loses Cl as HCl", "what_changes": "the central atom M", "about": "These values are gathered from the members' own records, and the series may have further members that aren't given here. A pair of members is compared in the methods that have both. The methods disagree on it if two put it in opposite orders, each by more than any stated margin, and it's otherwise too close to tell if one is within that margin. Signs are counted likewise. A percentage is null where the mean size is within the margin. Agreement between methods doesn't show that they're right.", "quantities": [{"quantity": "the barrier from the lowest earlier minimum on the surface to the saddle, in eV", "methods_and_checks": ["Plane-wave PAW DFT on slabs in VASP 6.6.1, with no zero-point terms. A learned potential proposed the structures, r²SCAN+rVV10 converged them, and any other method is a single point on those. This sort of step hasn't been checked against measurements. Where 17 of our saddles' energies from the gas were set against experiments, mostly for small molecules on silicon and metals, r²SCAN+rVV10 was off by 0.38 eV on average (70% of their mean size), and too low in 16. On the same structures the error was 0.30 eV (55%) in rev-vdW-DF2, 0.28 eV (51%) in RPBE. These checks, and any counts of repeated searches, are from calculations in our DFT code, another code. On our DFT code's structures for 81 cases, VASP's barriers and energies differed from that code's by a mean 0.016 eV in r²SCAN+rVV10 (1.4% of their mean size), by 0.009 eV or less in HSE06-D3(BJ) and RPBE (under 1%), and by 0.031 eV in rev-vdW-DF2 (3%). In the 38 quickest of 64 cases that were repeated whole, r²SCAN+rVV10's values differed by a median 0.013 eV (1%). But three of those searches ended with another path or site, and had values up to fourfold, or 1.5 eV, apart. RPBE has no dispersion term, so can put a state that dispersion binds, as it does a large adsorbed molecule, far too high. The methods' agreement is therefore also counted without it. A value “on a cluster” is a hybrid's on the slab, corrected to the named method on a cluster that is cut from it, and so isn't independent of that hybrid's."], "members": [{"member": "Al (monomer)", "r²SCAN+rVV10": 1.54, "CCSD(T) on a cluster": 1.8, "HSE06-D3(BJ)": 1.5, "rev-vdW-DF2": 1.46, "RPBE": 1.61, "ωB97M-V on a cluster": 1.8}, {"member": "B", "r²SCAN+rVV10": 1.57, "CCSD(T) on a cluster": 1.85, "HSE06-D3(BJ)": 1.57, "rev-vdW-DF2": 1.46, "RPBE": 2.06, "ωB97M-V on a cluster": 1.87}], "agreement": {"margin": 0.03, "all methods but CCSD(T) on a cluster and RPBE and ωB97M-V on a cluster": {"on_each_member's_sign": {"agree": 2, "disagree": 0}, "on_each_pair's_order": {"agree": 0, "disagree": 0, "too_close_to_tell": 1}}, "all methods": {"on_each_member's_sign": {"agree": 2, "disagree": 0}, "on_each_pair's_order": {"agree": 0, "disagree": 0, "too_close_to_tell": 1}}, "HSE06-D3(BJ) against r²SCAN+rVV10": {"on_each_member's_sign": {"agree": 2, "disagree": 0}, "on_each_pair's_order": {"agree": 0, "disagree": 0, "too_close_to_tell": 1}, "mean_difference": -0.02, "mean_absolute_difference_as_percent_of_the_mean_size": 1.3, "mean_absolute_difference_in_changes_between_members_as_percent_of_their_mean_size": 133.3}, "rev-vdW-DF2 against r²SCAN+rVV10": {"on_each_member's_sign": {"agree": 2, "disagree": 0}, "on_each_pair's_order": {"agree": 0, "disagree": 0, "too_close_to_tell": 1}, "mean_difference": -0.095, "mean_absolute_difference_as_percent_of_the_mean_size": 6.1, "mean_absolute_difference_in_changes_between_members_as_percent_of_their_mean_size": 100.0}, "CCSD(T) on a cluster against r²SCAN+rVV10": {"on_each_member's_sign": {"agree": 2, "disagree": 0}, "on_each_pair's_order": {"agree": 0, "disagree": 0, "too_close_to_tell": 1}, "mean_difference": 0.27, "mean_absolute_difference_as_percent_of_the_mean_size": 17.4, "mean_absolute_difference_in_changes_between_members_as_percent_of_their_mean_size": 66.7}, "RPBE against r²SCAN+rVV10": {"on_each_member's_sign": {"agree": 2, "disagree": 0}, "on_each_pair's_order": {"agree": 0, "disagree": 0, "too_close_to_tell": 1}, "mean_difference": 0.28, "mean_absolute_difference_as_percent_of_the_mean_size": 18.0, "mean_absolute_difference_in_changes_between_members_as_percent_of_their_mean_size": 1400.0}, "ωB97M-V on a cluster against r²SCAN+rVV10": {"on_each_member's_sign": {"agree": 2, "disagree": 0}, "on_each_pair's_order": {"agree": 0, "disagree": 0, "too_close_to_tell": 1}, "mean_difference": 0.28, "mean_absolute_difference_as_percent_of_the_mean_size": 18.0, "mean_absolute_difference_in_changes_between_members_as_percent_of_their_mean_size": 133.3}}}, {"quantity": "the largest rise on the whole way from the reactants to the products, any desorption included, in eV", "methods_and_checks": ["Plane-wave PAW DFT on slabs in VASP 6.6.1, with no zero-point terms. A learned potential proposed the structures, r²SCAN+rVV10 converged them, and any other method is a single point on those. This sort of step hasn't been checked against measurements. Where 17 of our saddles' energies from the gas were set against experiments, mostly for small molecules on silicon and metals, r²SCAN+rVV10 was off by 0.38 eV on average (70% of their mean size), and too low in 16. On the same structures the error was 0.30 eV (55%) in rev-vdW-DF2, 0.28 eV (51%) in RPBE. These checks, and any counts of repeated searches, are from calculations in our DFT code, another code. On our DFT code's structures for 81 cases, VASP's barriers and energies differed from that code's by a mean 0.016 eV in r²SCAN+rVV10 (1.4% of their mean size), by 0.009 eV or less in HSE06-D3(BJ) and RPBE (under 1%), and by 0.031 eV in rev-vdW-DF2 (3%). In the 38 quickest of 64 cases that were repeated whole, r²SCAN+rVV10's values differed by a median 0.013 eV (1%). But three of those searches ended with another path or site, and had values up to fourfold, or 1.5 eV, apart. RPBE has no dispersion term, so can put a state that dispersion binds, as it does a large adsorbed molecule, far too high. The methods' agreement is therefore also counted without it. A value “on a cluster” is a hybrid's on the slab, corrected to the named method on a cluster that is cut from it, and so isn't independent of that hybrid's."], "members": [{"member": "Al (monomer)", "r²SCAN+rVV10": 1.63, "CCSD(T) on a cluster": 1.8, "HSE06-D3(BJ)": 1.51, "rev-vdW-DF2": 1.49, "RPBE": 1.63, "ωB97M-V on a cluster": 1.8}, {"member": "B", "r²SCAN+rVV10": 1.57, "CCSD(T) on a cluster": 1.85, "HSE06-D3(BJ)": 1.57, "rev-vdW-DF2": 1.46, "RPBE": 2.17, "ωB97M-V on a cluster": 1.87}], "agreement": {"margin": 0.03, "all methods but CCSD(T) on a cluster and RPBE and ωB97M-V on a cluster": {"on_each_member's_sign": {"agree": 2, "disagree": 0}, "on_each_pair's_order": {"agree": 0, "disagree": 1}}, "all methods": {"on_each_member's_sign": {"agree": 2, "disagree": 0}, "on_each_pair's_order": {"agree": 0, "disagree": 1}}, "HSE06-D3(BJ) against r²SCAN+rVV10": {"on_each_member's_sign": {"agree": 2, "disagree": 0}, "on_each_pair's_order": {"agree": 0, "disagree": 1}, "mean_difference": -0.06, "mean_absolute_difference_as_percent_of_the_mean_size": 3.7, "mean_absolute_difference_in_changes_between_members_as_percent_of_their_mean_size": 200.0}, "rev-vdW-DF2 against r²SCAN+rVV10": {"on_each_member's_sign": {"agree": 2, "disagree": 0}, "on_each_pair's_order": {"agree": 0, "disagree": 0, "too_close_to_tell": 1}, "mean_difference": -0.125, "mean_absolute_difference_as_percent_of_the_mean_size": 7.8, "mean_absolute_difference_in_changes_between_members_as_percent_of_their_mean_size": 50.0}, "CCSD(T) on a cluster against r²SCAN+rVV10": {"on_each_member's_sign": {"agree": 2, "disagree": 0}, "on_each_pair's_order": {"agree": 0, "disagree": 1}, "mean_difference": 0.225, "mean_absolute_difference_as_percent_of_the_mean_size": 14.1, "mean_absolute_difference_in_changes_between_members_as_percent_of_their_mean_size": 183.3}, "RPBE against r²SCAN+rVV10": {"on_each_member's_sign": {"agree": 2, "disagree": 0}, "on_each_pair's_order": {"agree": 0, "disagree": 1}, "mean_difference": 0.3, "mean_absolute_difference_as_percent_of_the_mean_size": 18.7, "mean_absolute_difference_in_changes_between_members_as_percent_of_their_mean_size": 1000.0}, "ωB97M-V on a cluster against r²SCAN+rVV10": {"on_each_member's_sign": {"agree": 2, "disagree": 0}, "on_each_pair's_order": {"agree": 0, "disagree": 1}, "mean_difference": 0.235, "mean_absolute_difference_as_percent_of_the_mean_size": 14.7, "mean_absolute_difference_in_changes_between_members_as_percent_of_their_mean_size": 216.7}}}, {"quantity": "the saddle's energy from the gas, in eV", "methods_and_checks": ["Plane-wave PAW DFT on slabs in VASP 6.6.1, with no zero-point terms. A learned potential proposed the structures, r²SCAN+rVV10 converged them, and any other method is a single point on those. This sort of step hasn't been checked against measurements. Where 17 of our saddles' energies from the gas were set against experiments, mostly for small molecules on silicon and metals, r²SCAN+rVV10 was off by 0.38 eV on average (70% of their mean size), and too low in 16. On the same structures the error was 0.30 eV (55%) in rev-vdW-DF2, 0.28 eV (51%) in RPBE. These checks, and any counts of repeated searches, are from calculations in our DFT code, another code. On our DFT code's structures for 81 cases, VASP's barriers and energies differed from that code's by a mean 0.016 eV in r²SCAN+rVV10 (1.4% of their mean size), by 0.009 eV or less in HSE06-D3(BJ) and RPBE (under 1%), and by 0.031 eV in rev-vdW-DF2 (3%). In the 38 quickest of 64 cases that were repeated whole, r²SCAN+rVV10's values differed by a median 0.013 eV (1%). But three of those searches ended with another path or site, and had values up to fourfold, or 1.5 eV, apart. RPBE has no dispersion term, so can put a state that dispersion binds, as it does a large adsorbed molecule, far too high. The methods' agreement is therefore also counted without it. A value “on a cluster” is a hybrid's on the slab, corrected to the named method on a cluster that is cut from it, and so isn't independent of that hybrid's."], "members": [{"member": "Al (monomer)", "r²SCAN+rVV10": 0.9, "CCSD(T) on a cluster": 1.1, "HSE06-D3(BJ)": 0.69, "rev-vdW-DF2": 0.81, "RPBE": 1.63, "ωB97M-V on a cluster": 1.08}, {"member": "B", "r²SCAN+rVV10": 1.33, "CCSD(T) on a cluster": 1.54, "HSE06-D3(BJ)": 1.23, "rev-vdW-DF2": 1.19, "RPBE": 2.17, "ωB97M-V on a cluster": 1.56}], "agreement": {"margin": 0.03, "all methods but CCSD(T) on a cluster and RPBE and ωB97M-V on a cluster": {"on_each_member's_sign": {"agree": 2, "disagree": 0}, "on_each_pair's_order": {"agree": 1, "disagree": 0}}, "all methods": {"on_each_member's_sign": {"agree": 2, "disagree": 0}, "on_each_pair's_order": {"agree": 1, "disagree": 0}}, "HSE06-D3(BJ) against r²SCAN+rVV10": {"on_each_member's_sign": {"agree": 2, "disagree": 0}, "on_each_pair's_order": {"agree": 1, "disagree": 0}, "mean_difference": -0.155, "mean_absolute_difference_as_percent_of_the_mean_size": 13.9, "mean_absolute_difference_in_changes_between_members_as_percent_of_their_mean_size": 25.6}, "rev-vdW-DF2 against r²SCAN+rVV10": {"on_each_member's_sign": {"agree": 2, "disagree": 0}, "on_each_pair's_order": {"agree": 1, "disagree": 0}, "mean_difference": -0.115, "mean_absolute_difference_as_percent_of_the_mean_size": 10.3, "mean_absolute_difference_in_changes_between_members_as_percent_of_their_mean_size": 11.6}, "CCSD(T) on a cluster against r²SCAN+rVV10": {"on_each_member's_sign": {"agree": 2, "disagree": 0}, "on_each_pair's_order": {"agree": 1, "disagree": 0}, "mean_difference": 0.205, "mean_absolute_difference_as_percent_of_the_mean_size": 18.4, "mean_absolute_difference_in_changes_between_members_as_percent_of_their_mean_size": 2.3}, "RPBE against r²SCAN+rVV10": {"on_each_member's_sign": {"agree": 2, "disagree": 0}, "on_each_pair's_order": {"agree": 1, "disagree": 0}, "mean_difference": 0.785, "mean_absolute_difference_as_percent_of_the_mean_size": 70.4, "mean_absolute_difference_in_changes_between_members_as_percent_of_their_mean_size": 25.6}, "ωB97M-V on a cluster against r²SCAN+rVV10": {"on_each_member's_sign": {"agree": 2, "disagree": 0}, "on_each_pair's_order": {"agree": 1, "disagree": 0}, "mean_difference": 0.205, "mean_absolute_difference_as_percent_of_the_mean_size": 18.4, "mean_absolute_difference_in_changes_between_members_as_percent_of_their_mean_size": 11.6}}}, {"quantity": "the adsorption energy, in eV", "methods_and_checks": ["Plane-wave PAW DFT on slabs in VASP 6.6.1, with no zero-point terms. A learned potential proposed the structures, r²SCAN+rVV10 converged them, and any other method is a single point on those. This sort of step hasn't been checked against measurements. Where 17 of our saddles' energies from the gas were set against experiments, mostly for small molecules on silicon and metals, r²SCAN+rVV10 was off by 0.38 eV on average (70% of their mean size), and too low in 16. On the same structures the error was 0.30 eV (55%) in rev-vdW-DF2, 0.28 eV (51%) in RPBE. These checks, and any counts of repeated searches, are from calculations in our DFT code, another code. On our DFT code's structures for 81 cases, VASP's barriers and energies differed from that code's by a mean 0.016 eV in r²SCAN+rVV10 (1.4% of their mean size), by 0.009 eV or less in HSE06-D3(BJ) and RPBE (under 1%), and by 0.031 eV in rev-vdW-DF2 (3%). In the 38 quickest of 64 cases that were repeated whole, r²SCAN+rVV10's values differed by a median 0.013 eV (1%). But three of those searches ended with another path or site, and had values up to fourfold, or 1.5 eV, apart. RPBE has no dispersion term, so can put a state that dispersion binds, as it does a large adsorbed molecule, far too high. The methods' agreement is therefore also counted without it. A value “on a cluster” is a hybrid's on the slab, corrected to the named method on a cluster that is cut from it, and so isn't independent of that hybrid's."], "members": [{"member": "Al (monomer)", "r²SCAN+rVV10": -0.64, "CCSD(T) on a cluster": -0.7, "HSE06-D3(BJ)": -0.81, "rev-vdW-DF2": -0.65, "RPBE": 0.02, "ωB97M-V on a cluster": -0.72}, {"member": "B", "r²SCAN+rVV10": -0.24, "CCSD(T) on a cluster": -0.31, "HSE06-D3(BJ)": -0.34, "rev-vdW-DF2": -0.27, "RPBE": 0.11, "ωB97M-V on a cluster": -0.31}], "agreement": {"margin": 0.03, "all methods but CCSD(T) on a cluster and RPBE and ωB97M-V on a cluster": {"on_each_member's_sign": {"agree": 2, "disagree": 0}, "on_each_pair's_order": {"agree": 1, "disagree": 0}}, "all methods": {"on_each_member's_sign": {"agree": 0, "disagree": 1, "too_close_to_tell": 1}, "on_each_pair's_order": {"agree": 1, "disagree": 0}}, "HSE06-D3(BJ) against r²SCAN+rVV10": {"on_each_member's_sign": {"agree": 2, "disagree": 0}, "on_each_pair's_order": {"agree": 1, "disagree": 0}, "mean_difference": -0.135, "mean_absolute_difference_as_percent_of_the_mean_size": 30.7, "mean_absolute_difference_in_changes_between_members_as_percent_of_their_mean_size": 17.5}, "rev-vdW-DF2 against r²SCAN+rVV10": {"on_each_member's_sign": {"agree": 2, "disagree": 0}, "on_each_pair's_order": {"agree": 1, "disagree": 0}, "mean_difference": -0.02, "mean_absolute_difference_as_percent_of_the_mean_size": 4.5, "mean_absolute_difference_in_changes_between_members_as_percent_of_their_mean_size": 5.0}, "CCSD(T) on a cluster against r²SCAN+rVV10": {"on_each_member's_sign": {"agree": 2, "disagree": 0}, "on_each_pair's_order": {"agree": 1, "disagree": 0}, "mean_difference": -0.065, "mean_absolute_difference_as_percent_of_the_mean_size": 14.8, "mean_absolute_difference_in_changes_between_members_as_percent_of_their_mean_size": 2.5}, "RPBE against r²SCAN+rVV10": {"on_each_member's_sign": {"agree": 0, "disagree": 1, "too_close_to_tell": 1}, "on_each_pair's_order": {"agree": 1, "disagree": 0}, "mean_difference": 0.505, "mean_absolute_difference_as_percent_of_the_mean_size": 114.8, "mean_absolute_difference_in_changes_between_members_as_percent_of_their_mean_size": 77.5}, "ωB97M-V on a cluster against r²SCAN+rVV10": {"on_each_member's_sign": {"agree": 2, "disagree": 0}, "on_each_pair's_order": {"agree": 1, "disagree": 0}, "mean_difference": -0.075, "mean_absolute_difference_as_percent_of_the_mean_size": 17.0, "mean_absolute_difference_in_changes_between_members_as_percent_of_their_mean_size": 2.5}}}, {"quantity": "the reaction energy, in eV", "methods_and_checks": ["Plane-wave PAW DFT on slabs in VASP 6.6.1, with no zero-point terms. A learned potential proposed the structures, r²SCAN+rVV10 converged them, and any other method is a single point on those. This sort of step hasn't been checked against measurements. Where 17 of our saddles' energies from the gas were set against experiments, mostly for small molecules on silicon and metals, r²SCAN+rVV10 was off by 0.38 eV on average (70% of their mean size), and too low in 16. On the same structures the error was 0.30 eV (55%) in rev-vdW-DF2, 0.28 eV (51%) in RPBE. These checks, and any counts of repeated searches, are from calculations in our DFT code, another code. On our DFT code's structures for 81 cases, VASP's barriers and energies differed from that code's by a mean 0.016 eV in r²SCAN+rVV10 (1.4% of their mean size), by 0.009 eV or less in HSE06-D3(BJ) and RPBE (under 1%), and by 0.031 eV in rev-vdW-DF2 (3%). In the 38 quickest of 64 cases that were repeated whole, r²SCAN+rVV10's values differed by a median 0.013 eV (1%). But three of those searches ended with another path or site, and had values up to fourfold, or 1.5 eV, apart. RPBE has no dispersion term, so can put a state that dispersion binds, as it does a large adsorbed molecule, far too high. The methods' agreement is therefore also counted without it. A value “on a cluster” is a hybrid's on the slab, corrected to the named method on a cluster that is cut from it, and so isn't independent of that hybrid's."], "members": [{"member": "Al (monomer)", "r²SCAN+rVV10": 0.99, "CCSD(T) on a cluster": 0.87, "HSE06-D3(BJ)": 0.7, "rev-vdW-DF2": 0.83, "RPBE": 1.17, "ωB97M-V on a cluster": 0.9}, {"member": "B", "r²SCAN+rVV10": 0.62, "CCSD(T) on a cluster": 0.52, "HSE06-D3(BJ)": 0.47, "rev-vdW-DF2": 0.55, "RPBE": 0.94, "ωB97M-V on a cluster": 0.57}], "agreement": {"margin": 0.03, "all methods but CCSD(T) on a cluster and RPBE and ωB97M-V on a cluster": {"on_each_member's_sign": {"agree": 2, "disagree": 0}, "on_each_pair's_order": {"agree": 1, "disagree": 0}}, "all methods": {"on_each_member's_sign": {"agree": 2, "disagree": 0}, "on_each_pair's_order": {"agree": 1, "disagree": 0}}, "HSE06-D3(BJ) against r²SCAN+rVV10": {"on_each_member's_sign": {"agree": 2, "disagree": 0}, "on_each_pair's_order": {"agree": 1, "disagree": 0}, "mean_difference": -0.22, "mean_absolute_difference_as_percent_of_the_mean_size": 27.3, "mean_absolute_difference_in_changes_between_members_as_percent_of_their_mean_size": 37.8}, "rev-vdW-DF2 against r²SCAN+rVV10": {"on_each_member's_sign": {"agree": 2, "disagree": 0}, "on_each_pair's_order": {"agree": 1, "disagree": 0}, "mean_difference": -0.115, "mean_absolute_difference_as_percent_of_the_mean_size": 14.3, "mean_absolute_difference_in_changes_between_members_as_percent_of_their_mean_size": 24.3}, "CCSD(T) on a cluster against r²SCAN+rVV10": {"on_each_member's_sign": {"agree": 2, "disagree": 0}, "on_each_pair's_order": {"agree": 1, "disagree": 0}, "mean_difference": -0.11, "mean_absolute_difference_as_percent_of_the_mean_size": 13.7, "mean_absolute_difference_in_changes_between_members_as_percent_of_their_mean_size": 5.4}, "RPBE against r²SCAN+rVV10": {"on_each_member's_sign": {"agree": 2, "disagree": 0}, "on_each_pair's_order": {"agree": 1, "disagree": 0}, "mean_difference": 0.25, "mean_absolute_difference_as_percent_of_the_mean_size": 31.1, "mean_absolute_difference_in_changes_between_members_as_percent_of_their_mean_size": 37.8}, "ωB97M-V on a cluster against r²SCAN+rVV10": {"on_each_member's_sign": {"agree": 2, "disagree": 0}, "on_each_pair's_order": {"agree": 1, "disagree": 0}, "mean_difference": -0.07, "mean_absolute_difference_as_percent_of_the_mean_size": 8.7, "mean_absolute_difference_in_changes_between_members_as_percent_of_their_mean_size": 10.8}}}]}